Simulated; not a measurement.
{"title": "F₂ breaking the Si–Ge back bond of (*Ge)₂SiF₂, on Si(100)-(2×1), with one F on each dimer atom (after 1 F₂)", "sort": "cleavage of a back bond", "process": "chemical etching, by neutral molecules or atoms in a vacuum, with no ions, light or solvent", "equation": "(*Ge)₂SiF₂ + F₂(g) → (*Ge)SiF₃ + *GeF", "notation": "A star marks an atom that is bound to the rest of the solid, a dot a dangling bond, and (g) one molecule or atom in the gas.", "surface": "Si(100)-(2×1), with one F on each dimer atom. Ge took the place of three of the Si atoms that bind the reacting atom to the solid. The surface had already been through (*Ge)₂(*GeF)SiF + F₂(g) → (*Ge)₂SiF₂ + *GeF₂. Each earlier step gave the lowest such product that a search found, whatever its barrier.", "molecules": ["F₂, fluorine"], "series": [{"series": "A molecule breaks one of a surface atom's bonds (the proton's relay: none; the surface: Si(100)-(2×1), with one F on each dimer atom; the site: 1; the bond: to *Ge (a back bond); the atom's end groups: F₂; the atom's bonds to the solid: 2; the earlier steps: 1 × F₂; the atom's replaced neighbours: 3 Ge)", "what_changes": "the etchant", "here": "F₂"}, {"series": "A molecule breaks one of a surface atom's bonds (the etchant: F₂; the proton's relay: none; the surface: Si(100)-(2×1), with one F on each dimer atom; the site: 1; the atom's end groups: F₂; the atom's bonds to the solid: 2; the earlier steps: 1 × F₂; the kind of bond: one to the solid)", "what_changes": "the atom's replaced neighbours, and where an atom has unlike bonds the one that breaks", "here": "3 Ge, bond to *Ge (a back bond)"}, {"series": "A molecule breaks one of a surface atom's bonds (the etchant: F₂; the proton's relay: none; the surface: Si(100)-(2×1), with one F on each dimer atom; the site: 1; the atom's end groups at first: F; the atom's replaced neighbours: 3 Ge; the kind of bond: one to the solid; the earlier steps' gas: F₂)", "what_changes": "the number of earlier steps on that atom, and where an atom has unlike bonds the one that breaks", "here": "1, (*Ge)₂SiF₂, bond to *Ge (a back bond)"}, {"series": "A molecule breaks one of a surface atom's bonds (the etchant: X₂; the proton's relay: none; the surface: Si(100)-(2×1), with one X on each dimer atom; the site: 1; the bond: to *Ge (a back bond); the atom's end groups: X₂; the atom's bonds to the solid: 2; the earlier steps: 1 × X₂; the atom's replaced neighbours: 3 Ge)", "what_changes": "the halogen X", "here": "F"}], "method": {"slab": "The slab was cut from the bulk crystal, with 7 atomic layers and an H-capped back. The lowest 2 layers and their H are held. For this record DFT relaxed all but the 32 held atoms of the slab's 82 (Ge₃Si₅₃H₁₆F₁₀), in a periodic cell of 10.87 by 10.87 Å at 90° (1.18 nm²) that is 22.5 Å high.", "dft": "Plane-wave PAW DFT, with a cutoff of 570 eV (around which the plane waves fade out), a 2×2 mesh of k-points shifted from Γ by 0.5 and 0.5 of a step, Gaussian smearing of 0.01 eV and a dipole correction. Each gas is one molecule in a box, at the same cutoff. Structures were converged on r²SCAN+rVV10's own forces, to 0.03 eV/Å unless a doubt says otherwise, by our optimiser, in which a learned potential only chooses the next point. Each energy is then a single point with a search for lower electronic states, magnetic ones included. The values in HSE06-D3(BJ), rev-vdW-DF2, RPBE and ωB97M-V are such single points on r²SCAN+rVV10's structures, and not those methods' own minima or saddles. RPBE has no dispersion term, so can put a state that dispersion binds, as it does a large adsorbed molecule, far too high.", "search": "Paths were searched with the potential PET-MAD (PET-MAD-S 1.6, learned from r²SCAN without spin), with D3(BJ) added. From 2 choices of reacting atoms it relaxed 80 poses with the bonds half made, tried to climb from 16 of them to saddles, and drove the bonds from 26 other starts, and found 0 paths. A path, or another reaction altogether, may exist. Beside those counts, a second search from 40 new starts, with another learned potential, offered DFT no further path. Paths that begin after some other reaction were refused. That was so for 26 of the first search's tries, so another reaction may come first. Products with no other broken bond were also sought from every side of the bond. A further try sought open lines along which to lead the etchant to the bond, but none looked promising in PET-MAD, so DFT followed none.", "zero_point_terms": "They are harmonic, from the vibrations of 12 atoms at and around the reacting bonds, with all the others held.", "warnings": "The optimiser's points go through the program's interface for dynamics, which can warn of a trajectory's energy whenever the search jumps to an unrelated structure. A real change of electronic state at a given structure shows against its single point, and is then listed as a doubt."}, "known_errors": ["Where 17 saddles from the same search were set against experiments, mostly for small molecules on silicon and metals, r²SCAN+rVV10's energy from the gas was off by 0.38 eV on average (70% of their mean size), and too low in 16. Against seven measured activation energies of eliminations from silanes, halodisilanes and germanes in the gas, r²SCAN+rVV10 with zero-point terms was off by 0.18 eV on average (8%), and missed our mark on the changes between like reactions (0.28 eV off, or about 100% of their mean size). On those molecules ωB97M-V (7%) and CCSD(T) (5%) met our marks. The highest step of one atom's removal didn't predict the measured activation energies of eight whole etches of Si and SiO₂, and missed our mark. Three of those, all by halogens or their atoms, had a stage for which no path to a stable product was found, and the other five were off by 0.8 eV on average (about 80%).", "In a random 44 steps with a whole barrier, a harder search from another seed moved that by a mean 0.04 eV (3%), and lowered no highest saddle by over 0.05 eV, but in two it found only a barrier 0.3 or 0.5 eV (5 or 48%) higher. Of eight with a partial or stray path, it lowered one by 1.05 eV (75% of those barriers' mean). Of 11 with no barrier, it gave a saddle in one. ", "Energies are electronic ones, extrapolated to no smearing, with no zero-point, thermal or entropy terms and no spin–orbit coupling. They hold for this slab and coverage, and the slab's size wasn't varied for this case.", "A surface that earlier steps prepared may not be in its lowest form. "], "doubts": ["In this step both of the molecule's halves form new bonds. A step in which one atom is taken and the rest escapes as a radical wasn't searched, and may be easier.", "Some of these results are doubtful; see the notes after them."], "reacting_bonds": {"mechanism_searched": "The reacting Si atom gains F, and the Ge atom from which it parts gains F.", "where_the_product's_search_began": "directly", "bonds_to_form": ["Si49–F83", "Ge48–F84"], "bonds_to_break": ["F83–F84", "Si49–Ge48"]}, "outcome": "No path for this step was found, so the barrier is unknown. The search ended thus: “The search with the potential found no path.” The product is the lowest that a separate search with the potential found, relaxed by DFT. That was the first search's, and a lower one was then found.", "values": [{"quantity": "barrier", "definition": "No path was found.", "eV": null}, {"quantity": "reaction energy", "definition": "The energy of the surface after the step less that of the reactants apart. It's negative where the step releases energy.", "eV": {"r²SCAN+rVV10": -7.04, "HSE06-D3(BJ)": -6.68, "rev-vdW-DF2": -6.61, "RPBE": -5.86, "ωB97M-V": -7.12}, "agreement": "The slab's 4 methods with dispersion agree on the sign, and span 0.51 eV, or 7% of r²SCAN+rVV10's value. RPBE, without dispersion, has the same sign as r²SCAN+rVV10.", "zero_point_term_to_add_eV": {"r²SCAN+rVV10": 0.07}}, {"quantity": "reaction energy to the lowest product found", "definition": "The same equation's energy, to the lowest product of a separate search over sites and conformers, which a learned potential proposed and DFT relaxed. No path to that product was calculated. This case's series take this value. Its route or site: directly. In it Ge48 is bonded to F84, Si36, Si56 and Si33; Si49 is bonded to F81, F73, F83, F84 and Ge41; F83 is bonded to Si49; F84 is bonded to Ge48 and Si49.", "eV": {"r²SCAN+rVV10": -7.23, "HSE06-D3(BJ)": -6.89, "rev-vdW-DF2": -6.81, "RPBE": -6.15, "ωB97M-V": -7.28}, "agreement": "The slab's 4 methods with dispersion agree on the sign, and span 0.47 eV, or 7% of r²SCAN+rVV10's value. RPBE, without dispersion, has the same sign as r²SCAN+rVV10."}], "states": {"about": "All of these are r²SCAN+rVV10's, unless a key names another method. An atom's number is its place in the cell, and a bonded neighbour is any atom within about 1.3 times the sum of the covalent radii, which at a saddle can be a mere contact. Energies count from the surface before the step, with any arriving gas far away. Bader's charges are left out where their basins were doubtful, and on a slab with covalent bonds between like atoms, where their signs can mislead. Löwdin's are on another scale, and are too positive by the electrons that their orbitals miss, as their mean shows. A slab's gap and edges are those of the whole thin slab at its k-points, surface states and underside included, so they aren't the material's own. Those points omit Γ, so they can overstate even the slab's gap, and serve only to compare states. Where a molecule has no bound empty level, its LUMO is a state of its box. The dipole is the whole cell's, and is positive where its positive end is on top.", "in_order": [{"state": "the surface before the step", "is": "a minimum", "lengths_Å": {"Si49–Ge48": 2.37}, "bonded_neighbours_Å": {"Ge48": "Si49 2.37, Si56 2.39, Si36 2.39, Si33 2.40", "Si49": "F81 1.58, F73 1.60, Ge48 2.37, Ge41 2.37"}, "loewdin_charges_e": {"Ge48": -0.22, "Si49": 1.3, "mean of all atoms": 0.04}, "gap_eV": {"r²SCAN+rVV10": 1.44, "HSE06-D3(BJ)": 1.89}, "band_edges_from_the_vacuum_eV": {"r²SCAN+rVV10": {"highest_filled": -6.83, "lowest_empty": -5.39}, "HSE06-D3(BJ)": {"highest_filled": -7.21, "lowest_empty": -5.32}}, "dipole_e_Å": -1.12}, {"state": "the arriving gas", "is": "a molecule of F₂", "lengths_Å": {"F83–F84": 1.4}, "bonded_neighbours_Å": {"F83": "F84 1.40", "F84": "F83 1.40"}, "loewdin_charges_e": {"F83": 0.02, "F84": 0.02, "mean of all atoms": 0.02}, "homo_lumo_gap_eV": {"r²SCAN+rVV10": 4.73, "HSE06-D3(BJ)": 7.19}}, {"state": "the surface after the step", "is": "a minimum", "energy_eV": -7.04, "lengths_Å": {"Si49–F83": 1.62, "Ge48–F84": 1.89, "F83–F84": 2.34, "Si49–Ge48": 3.44}, "bonded_neighbours_Å": {"Ge48": "F84 1.89, Si33 2.37, Si56 2.39, Si36 2.41", "Si49": "F73 1.57, F83 1.62, F81 1.62, F84 1.99, Ge41 2.38", "F83": "Si49 1.62", "F84": "Ge48 1.89, Si49 1.99"}, "loewdin_charges_e": {"Ge48": 0.37, "Si49": 1.72, "F83": -0.47, "F84": -0.45, "mean of all atoms": 0.04}, "gap_eV": {"r²SCAN+rVV10": 1.6, "HSE06-D3(BJ)": 2.05}, "band_edges_from_the_vacuum_eV": {"r²SCAN+rVV10": {"highest_filled": -7.08, "lowest_empty": -5.48}, "HSE06-D3(BJ)": {"highest_filled": -7.46, "lowest_empty": -5.41}}, "dipole_e_Å": -1.24, "other_bonds_since_the_reactants": "Si49–F84 formed"}]}, "structures": {"about": "Positions in Å of the reacting groups and the atoms that hold them, with the vacuum along +z. The minima and saddles are r²SCAN+rVV10's. The slab is periodic in its plane, so two bonded atoms may be printed a cell apart.", "the surface before the step": "Si33 -0.04 5.44 12.43; Si36 2.75 2.73 12.29; Ge41 4.15 6.80 13.76; Ge48 1.36 4.01 13.76; Si49 2.61 5.55 15.05; Si56 0.47 2.16 14.99; F73 1.55 6.61 15.59; F81 3.26 4.89 16.33", "the surface after the step": "Si33 -0.13 5.46 12.32; Si36 2.79 2.76 12.32; Ge41 4.17 6.80 13.82; Ge48 1.15 3.95 13.62; Si49 3.44 5.50 15.67; Si56 0.45 2.13 15.01; F73 2.60 6.14 16.83; F81 4.91 5.46 16.34; F83 3.29 3.89 15.55; F84 1.71 5.40 14.70"}, "notes_on_the_results": {"doubts": ["In the surface after the step F84 bridges Ge48 and Si49, which the equation doesn't show."]}, "run_times": ["r²SCAN+rVV10 relaxation, with the learned potential PET-MAD choosing the steps, 11 runs (80 to 84 atoms): 29 to 159 s each on 16 vCPUs (AMD EPYC, Intel Xeon).", "r²SCAN+rVV10 single point, with a search for lower electronic states, 14 runs (80 to 84 atoms): 52 to 267 s each on 16 vCPUs (AMD EPYC, Intel Xeon).", "search for the lowest product with the learned potential PET-MAD and D3(BJ), 2 runs (82 to 84 atoms): 161 to 293 s each on 16 vCPUs (AMD EPYC, Intel Xeon).", "r²SCAN+rVV10 relaxation of a molecule in the DFT code, with the learned potential PET-MAD choosing the steps (2 atoms): 16 s on 8 vCPUs (AMD EPYC).", "r²SCAN+rVV10 single point of a molecule in the DFT code, with a search for lower electronic states (2 atoms): 18 s on 8 vCPUs (AMD EPYC).", "relaxations with the learned potential PET-MAD and D3(BJ) (82 atoms): 124 s on 8 vCPUs (AMD EPYC).", "search for the step's paths with the learned potential PET-MAD and D3(BJ), 2 runs (84 atoms): 774 to 2,692 s each on 16 vCPUs (AMD EPYC, Intel Xeon).", "starts for a second search with the learned potential PET-MAD and D3(BJ), 2 runs (84 atoms): 323 to 326 s each on 8 vCPUs (AMD EPYC).", "searches for saddles and their ends with a learned potential, and not DFT, 2 runs (84 atoms): 194 to 242 s each on one shared H100.", "rev-vdW-DF2 single point of a molecule in the DFT code, with a search for lower electronic states (2 atoms): 8 s on 8 vCPUs (AMD EPYC).", "RPBE single point of a molecule in the DFT code, with a search for lower electronic states (2 atoms): 5 s on 8 vCPUs (AMD EPYC).", "HSE06-D3(BJ) single point of a molecule in the DFT code, with a search for lower electronic states (2 atoms): 14 s on 8 vCPUs (AMD EPYC).", "ωB97M-V single point of a molecule in the DFT code, with a search for lower electronic states (2 atoms): 33 s on 8 vCPUs (AMD EPYC).", "rev-vdW-DF2 single point, with a search for lower electronic states, 4 runs (82 to 84 atoms): 54 to 102 s each on 16 vCPUs (AMD EPYC, Intel Xeon).", "RPBE single point, with a search for lower electronic states, 4 runs (82 to 84 atoms): 38 to 59 s each on 16 vCPUs (AMD EPYC, Intel Xeon).", "HSE06-D3(BJ) single point, with a search for lower electronic states, 3 runs (82 to 84 atoms): 15 to 19 s each on one H200.", "ωB97M-V single point, with a search for lower electronic states, 2 runs (82 to 84 atoms): 39 to 45 s each on one H200.", "r²SCAN+rVV10 force constants by finite differences in the DFT code, 6 runs (82 to 84 atoms): 710 to 1,193 s each on 16 vCPUs (AMD EPYC 9755, Intel Xeon 6975P-C).", "r²SCAN+rVV10 force constants by finite differences in the DFT code (2 atoms): 20 s on 8 vCPUs (AMD EPYC).", "r²SCAN+rVV10 search for saddles and their ends in the DFT code, with the learned potential PET-MAD choosing the steps (84 atoms): 1,298 s on 16 vCPUs (AMD EPYC).", "rev-vdW-DF2 single points on 3 structures in the DFT code, with a search for lower electronic states (84 atoms): 366 s on 16 vCPUs (AMD EPYC).", "RPBE single points on 3 structures in the DFT code, with a search for lower electronic states (84 atoms): 316 s on 16 vCPUs (Intel Xeon).", "HSE06-D3(BJ) single points on 3 structures in the DFT code, with a search for lower electronic states (84 atoms): 46 s on one H200.", "search for open lines to the bond with the learned potential PET-MAD and D3(BJ) (84 atoms): 586 s on 16 vCPUs (AMD EPYC).", "search for an intact product with the learned potential PET-MAD and D3(BJ) (84 atoms): 379 s on 16 vCPUs (AMD EPYC).", "HSE06-D3(BJ) single point, with a search for lower electronic states (84 atoms): 368 s on 16 vCPUs (AMD EPYC).", "ωB97M-V single point, with a search for lower electronic states (84 atoms): 1,657 s on 16 vCPUs (Intel Xeon)."]}